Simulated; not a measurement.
{"formula": "Nb5Au4Si4", "space_group": "I4/m", "property": "optical response and colour of a metal", "method": {"name": "r²SCAN", "program": "dft", "known_error": "In our tests on 21 metals, its reflectance near 633 nm missed the measured one by 4 percentage points in the median, but by 19 to 28 in copper, TiN and AuAl₂, and in an earlier test by 38 in VN."}, "notes": ["The spectrum is that of independent particles, without local fields or spin–orbit coupling. The free electrons' damping isn't calculated, but taken as 0.1 eV. The transitions between bands are smeared by 0.1 eV, and their lifetimes, which would smooth peaks and dips, are left out.", "A reflectance is a flat surface's at normal incidence, and the colour is that of its mirror reflection in daylight. They and ε are means over polarisations. The film is free-standing and has that mean ε, and the sunlight is AM1.5G. The sphere is far smaller than the wavelength, and a value for a range is a mean over photon energy.", "r²SCAN puts the filled d bands of Au too high, so any transitions from them begin too low, in a true metal by some tenths of an eV.", "The lowest plasmon is taken as the first energy at which ε₁ rises through zero with an ε₂ under 2, or under 5 if that zero is sharp. The strongest peak of energy loss can lie far higher. Over 8 eV ε₁ often grazes zero, so the plasmon can be many eV wide, and another zero could have counted. Its energy hasn't been tested against measurement."], "values": {"unscreened_plasma_energy_of_free_electrons_eV": 2.7, "least_unscreened_plasma_energy_over_polarisations_eV": 2.47, "polarisation_of_plasmon_and_onset": "along c", "lowest_plasmon_eV": 19.07, "interband_onset_eV": null, "reflectance_percent": {"450 nm": 49, "550 nm": 49, "633 nm": 51, "650 nm": 52}, "permittivity_at_633_nm": {"ε1": 3.8, "ε2": 20}, "interband_ε2": {"0.5 eV": 46, "0.75 eV": 44, "1 eV": 36, "1.25 eV": 32, "1.5 eV": 28, "2 eV": 20, "3 eV": 16, "5 eV": 13}, "colour_CIELAB": {"L*": 76, "a*": 1, "b*": 1, "C*": 1}, "sunlight_absorbed_by_an_opaque_piece_percent": 46, "daylight_through_a_10_nm_film_percent": 23, "width_of_hyperbolic_range_eV": 0.0, "absorption_of_a_small_sphere_in_water_um2_per_um3": {"400 to 700 nm": 13, "700 to 1350 nm": 4.5}, "mean_interband_ε2_from_800_to_2500_nm": 37}, "structure": {"cell": {"a": 10.693, "c": 3.718}, "sites": [["Nb", "2a", 0, 0, 0], ["Nb", "8h", 0.314, 0.3788, 0], ["Au", "8h", 0.1145, 0.6002, 0], ["Si", "8h", 0.0586, 0.2383, 0]], "relaxed_in": "r²SCAN", "starting_structure": "a guess, made by putting other elements into another crystal's structure, and relaxing or resizing it with learned potentials"}, "ground_state": {"method": "r²SCAN", "program": "dft", "energy_above_hull_meV_per_atom": 60, "magnetic_order": "none"}, "notes_on_the_results": {"notes": ["The free electrons' plasma energy is 2.70 eV (2.5 across c and 3.1 along c). The plasmon is given for light polarised along c, where the crystal conducts best. That polarisation's ε₁ first rises through zero at 0.47 eV, but with an ε₂ of 41 that is too damped to count as a plasmon. The lowest zero that is sharp, or has little loss, is the plasmon at 19.07 eV.", "For light polarised along c, the ε₂ of the transitions between bands is already over 1 at 0.3 eV, the lowest energy that is looked at, so no onset is given. A clear window, in which it stays under 1 just above the plasmon, is looked for only where the plasmon lies under 5 eV.", "At 633 nm, depending on the polarisation, it reflects 53% across c and 48% along c, a contrast of 5 points.", "The absorption of a small sphere of it in water has no strong, clear peak between 0.5 and 5 eV, but rises to 38 μm² per μm³ by 5 eV. The sphere's plasmon needs ε₁ near −3.5 and a small ε₂.", "From 5.15 eV to 5.53 eV, ε₁ is negative for one polarisation and positive for another, and that is the widest of several such stretches. But to count as hyperbolic it has to be larger in size than ε₂ in both, and no such range is 0.05 eV wide. Within that stretch it comes nearest at 5.47 eV, where ε is 0.76 + 12i across c and −0.86 + 14i along c."]}, "run_times": {"this_property": ["r²SCAN single point with independent-particle optics (13 atoms, 324 k-points, 162-point k-mesh for the optics, 168 bands, k·p interpolation between the k-points): 1.8 min on 4 vCPUs (Intel Xeon)."]}}